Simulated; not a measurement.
{"formula": "Cu2GeS3", "space_group": "Cmc2_1", "property": "band gap under pressure", "method": {"name": "r²SCAN, from cells of slightly less and more volume with the shape and atoms relaxed, at 0 K", "program": "dft", "known_error": "In our tests of r²SCAN on nine mostly stiff crystals without moments, the gap's dE/d ln V was on average 1.0 eV from the measured one and its dE/dP 7 meV per GPa, though a soft crystal's error per GPa can be many times that."}, "notes": ["The remaining notes are on the crystal's structure and ground state.", "r²SCAN puts Cu's and Ag's filled d levels too high, so such a compound's gap is typically 0.6 to 1.1 eV too narrow, and can close."], "structure": {"cell": {"a": 11.091, "b": 6.436, "c": 6.15}, "sites": [["Cu", "8b", 0.1643, 0.1651, 0], ["Ge", "4a", 0, 0.3259, 0.476], ["S", "4a", 0, 0.333, 0.8579], ["S", "8b", 0.1668, 0.1692, 0.3702]], "relaxed_in": "r²SCAN", "starting_structure": "a calculated one from the Open Quantum Materials Database"}, "values": {"gap_slope_with_pressure_meV_per_GPa": 52.4, "gap_slope_with_log_volume_eV": -4.27, "least_direct_gap_slope_with_log_volume_eV": -4.27, "hydrostatic_bulk_modulus_GPa": 81.5}, "ground_state": {"method": "r²SCAN", "program": "dft", "energy_above_hull_meV_per_atom": 16, "band_gap_eV": 0.7, "magnetic_order": "none"}, "notes_on_the_results": {"notes": ["With 2% less and more volume (steps of 0.02 in ln V), and the shape and atoms relaxed, the pressure changes by +1.71 and −1.55 GPa, which is a bulk modulus of 81.5 GPa. Each 1% of volume changes a by 0.33%, b by 0.35% and c by 0.31%.", "The r²SCAN gap changes by +87 meV when squeezed and by −84 meV when stretched, so dE/d ln V is −4.27 eV and dE/dP is 52.4 meV per GPa.", "The gap stays direct, so the least direct gap has nearly the same slope.", "The remaining notes are on the crystal's structure and ground state.", "Another structure of this formula, one from the Materials Project in space group Cc, lies 7 meV per atom below the crystal."]}, "run_times": {"this_property": ["r²SCAN relaxation in a fixed cell, 6 runs (12 atoms, 180 k-points): from 11 s (1 step) to 28 s (5 steps) on 16 vCPUs (AMD EPYC), summing to 2.2 min.", "r²SCAN single point with band energies, 3 runs (12 atoms, 5×5×5 k-mesh, bands at 39 k-points): 21 to 29 s each on 4 vCPUs (AMD EPYC), summing to 75 s.", "Together these used 40 vCPU-minutes."]}}